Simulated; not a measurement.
{"formula": "Mn5Cr3O16", "space_group": "Cm", "property": "band gap", "method": {"name": "HSE06, without phonons or spin–orbit coupling", "program": "dft", "known_error": "In our tests on 44 magnetic insulators of 3d metals, HSE06 missed the measured gap, mostly an edge of absorption, by 0.7 eV on average, and was usually too wide."}, "notes": ["The least direct gap is taken within one spin.", "HSE06 can hold up moments and open a false gap in a compound that is really a metal, as many with one d electron or a mixed valence are.", "Coordinates of k are in the reciprocal axes of the conventional cell.", "The remaining notes are on the crystal's structure and ground state.", "r²SCAN+U can choose the wrong magnetic order, or give one to a crystal that really has none."], "values": {"band_gap_eV": 1.96, "gap_type": "indirect", "valence_top_at": "zone-boundary point k = (1, 0, 0)", "conduction_bottom_at": "zone-boundary point k = (0, 0, 0.5)", "least_direct_gap_eV": 2.12, "least_direct_gap_at": "zone-boundary point k = (1, 0, 0)", "sizes_of_the_largest_moments_within_atomic_spheres_μB": {"Mn": 2.73, "Cr": 1.74, "O": 0.12}}, "structure": {"cell": {"a": 9.899, "b": 5.695, "c": 8.702, "beta": 90.4}, "sites": [["Mn", "2a", 0, 0, 0], ["Mn", "2a", 0.1604, 0, 0.7328], ["Mn", "2a", 0.495, 0, 0.234], ["Mn", "4b", 0.4147, 0.2484, 0.5029], ["Cr", "2a", 0.6662, 0, 0.5142], ["Cr", "4b", 0.2488, 0.2523, 0.0115], ["O", "2a", 0.1584, 0, 0.1181], ["O", "2a", 0.3022, 0, 0.8763], ["O", "2a", 0.3499, 0, 0.3728], ["O", "2a", 0.4919, 0, 0.6159], ["O", "2a", 0.6554, 0, 0.1055], ["O", "2a", 0.8322, 0, 0.397], ["O", "2a", 0.8326, 0, 0.8969], ["O", "2a", 0.9952, 0, 0.6141], ["O", "4b", 0.0674, 0.2839, 0.3747], ["O", "4b", 0.0898, 0.2172, 0.8726], ["O", "4b", 0.2428, 0.2478, 0.6098], ["O", "4b", 0.4118, 0.2447, 0.1104]], "relaxed_in": "r²SCAN+U (U = 1.7 eV on Mn and 1 eV on Cr)", "starting_structure": "a calculated one from the Materials Project"}, "ground_state": {"method": "r²SCAN+U", "program": "dft", "energy_above_hull_meV_per_atom": 77, "band_gap_eV": 0.41, "magnetic_order": "ferromagnetic"}, "notes_on_the_results": {"notes": ["Both edges belong to the majority spin."]}, "run_times": {"this_property": ["HSE06 single point with band energies (24 atoms, 30 k-points, bands at 4 k-points, spin-polarised): 89 s on 16 vCPUs (AMD EPYC)."]}}